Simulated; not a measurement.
{"formula": "Sc2SnTe4", "space_group": "C2/m", "property": "Seebeck coefficient against doping and temperature", "of": {"carriers": "electrons"}, "method": {"name": "Boltzmann equation at a constant relaxation time, on r²SCAN's bands with spin–orbit coupling and without rVV10", "program": "The DFT code and BoltzTraP2 26.3.1", "known_error": "In our tests on six undoped semimetals at 300 K, it had the wrong sign in four, and missed the measured coefficients by 9 to 177 μV/K. In later tests with the DFT code on ScAs and WSi₂, whose bands overlap by over 1 eV, it had the right signs, and missed their small coefficients by up to 7 μV/K. In our tests on 18 doped crystals with gaps under 1 eV in r²SCAN, it missed 76 measured coefficients by 24 μV/K in the median, and nine in ten by under 100."}, "notes": ["BoltzTraP2 interpolated the bands from 486 k-points that symmetry leaves distinct, and misses further points near the edges by about 1 meV.", "Each mass is that of one parabolic band with as many electrons and the same conductivity or Seebeck coefficient. Those are of the electrons alone, and count the undoped crystal's own among them.", "The values without an axis are for grains of all orientations side by side. In so low a symmetry the axes are the conductivity's principal ones, which are found anew at each doping and temperature.", "While one sign of carrier conducts, the coefficient depends on how the relaxation time changes with energy, and not on its length. The second set of values has scattering in proportion to the density of states, which in doped crystals missed measurements by more, nearly always falling short, and sometimes had the wrong sign.", "Doping only moves the Fermi level in the static crystal's bands, which is crude at 10²¹ per cm³. Phonon drag and polarons are left out, and whether the crystal can be so doped or so heated isn't calculated."], "caution": "Some of these results are doubtful; see the notes after them.", "values": {"net_doping_per_cm3": [1e+18, 1e+19, 1e+20, 1e+21], "seebeck_coefficient_microvolt_per_K": {"300 K": [-90, -166, -128, -36], "600 K": [-65, -93, -179, -73], "900 K": [-46, -59, -142, -102]}, "seebeck_coefficient_with_scattering_by_density_of_states_microvolt_per_K": {"300 K": [-1, -63, -44, -18], "600 K": [43, 30, -53, -36], "900 K": [56, 51, 3, -46]}, "seebeck_coefficient_by_axis_microvolt_per_K": {"best conducting": {"300 K": [-123, -179, -116, -31], "600 K": [-94, -117, -171, -68], "900 K": [-75, -86, -150, -95]}, "second": {"300 K": [-68, -161, -140, -41], "600 K": [-31, -63, -184, -78], "900 K": [-9, -22, -125, -104]}, "third": {"300 K": [-45, -142, -143, -35], "600 K": [-59, -87, -189, -76], "900 K": [-55, -67, -152, -110]}}, "conductivity_over_relaxation_time_1e18_per_ohm_m_s": {"300 K": [0.94, 1.3, 7.0, 47], "600 K": [3.4, 3.5, 6.9, 44], "900 K": [6.8, 6.8, 8.7, 41]}, "conductivity_over_relaxation_time_by_axis_1e18_per_ohm_m_s": {"best conducting": {"300 K": [1.4, 1.9, 11, 59], "600 K": [4.3, 4.6, 9.5, 55], "900 K": [8.1, 8.2, 11, 51]}, "second": {"300 K": [0.78, 1.0, 5.9, 48], "600 K": [3.3, 3.3, 6.3, 45], "900 K": [7.3, 7.3, 8.6, 42]}, "third": {"300 K": [0.66, 0.8, 4.4, 34], "600 K": [2.4, 2.5, 4.8, 33], "900 K": [5.0, 5.0, 6.4, 32]}}, "undoped_seebeck_coefficient_microvolt_per_K": {"300 K": -76, "600 K": -62, "900 K": -45}, "undoped_seebeck_coefficient_with_scattering_by_density_of_states_microvolt_per_K": {"300 K": 8, "600 K": 44, "900 K": 56}, "undoped_seebeck_coefficient_by_axis_microvolt_per_K": {"best conducting": {"300 K": -112, "600 K": -92, "900 K": -74}, "second": {"300 K": -52, "600 K": -28, "900 K": -7}, "third": {"300 K": -31, "600 K": -55, "900 K": -54}}, "undoped_conductivity_over_relaxation_time_1e18_per_ohm_m_s": {"300 K": 0.92, "600 K": 3.4, "900 K": 6.8}, "undoped_conductivity_over_relaxation_time_by_axis_1e18_per_ohm_m_s": {"best conducting": {"300 K": 1.3, "600 K": 4.3, "900 K": 8.1}, "second": {"300 K": 0.77, "600 K": 3.3, "900 K": 7.3}, "third": {"300 K": 0.65, "600 K": 2.4, "900 K": 5.0}}, "undoped_carriers_of_each_sign_per_cm3": {"300 K": 6.8e+18, "600 K": 2.8e+19, "900 K": 6.4e+19}, "fermi_level_above_the_conduction_band_bottom_eV": {"300 K": [-0.02, 0.0, 0.08, 0.26], "600 K": [-0.04, -0.03, 0.04, 0.25], "900 K": [-0.06, -0.06, 0.0, 0.23]}, "conductivity_mass_in_electron_masses": {"300 K": [0.36, 0.36, 0.4, 0.6], "600 K": [0.44, 0.45, 0.47, 0.63], "900 K": [0.53, 0.53, 0.54, 0.68]}, "seebeck_mass_in_electron_masses": {"300 K": [0.85, 0.87, 1.1, 1.2], "600 K": [1.1, 1.1, 1.2, 1.3], "900 K": [1.2, 1.2, 1.2, 1.3]}, "highest_power_factor_over_relaxation_time_1e10_W_per_m_K2_s": {"300 K": 13, "600 K": 33, "900 K": 47}, "doping_at_that_power_factor_per_cm3": {"300 K": 3e+20, "600 K": 4e+20, "900 K": 6e+20}, "seebeck_coefficient_at_that_power_factor_microvolt_per_K": {"300 K": -93, "600 K": -130, "900 K": -132}, "with_a_coefficient_of_at_least_100_microvolt_per_K": {"highest_power_factor_over_relaxation_time_1e10_W_per_m_K2_s": {"300 K": 13}, "doping_at_that_power_factor_per_cm3": {"300 K": 2e+20}, "seebeck_coefficient_at_that_power_factor_microvolt_per_K": {"300 K": -100}}, "gap_of_these_bands_eV": 0.03}, "structure": {"cell": {"a": 16.125, "b": 4.199, "c": 7.226, "beta": 114.55}, "sites": [["Sc", "4i", 0.259, 0, 0.278], ["Sn", "2a", 0, 0, 0], ["Te", "4i", 0.129, 0, 0.4681], ["Te", "4i", 0.3565, 0, 0.0145]], "relaxed_in": "r²SCAN+rVV10", "starting_structure": "a calculated one from the Alexandria database"}, "ground_state": {"method": "r²SCAN+rVV10", "program": "dft", "energy_above_hull_meV_per_atom": 44, "magnetic_order": "none"}, "notes_on_the_results": {"notes": ["The undoped crystal's own electrons and holes change the coefficient by 10 μV/K or more up to 10¹⁹ per cm³ at 300 K, up to 10²⁰ at 600 K and up to 10²⁰ at 900 K, and the second set's often at heavier doping and lower temperature too. Those values hang on the gap, and on giving electrons and holes the same relaxation time. r²SCAN usually makes a gap too narrow. HSE06 gives these bands a gap of 0.27 eV.", "The bands have a gap of 0.03 eV, against a gap of 0.10 eV without spin–orbit coupling. A narrow gap or an overlap can change much with the method, and these results with it.", "Within 0.3 eV of their bottom, the conduction bands have minima at the zone-boundary point k = (0.5, 0.5, −0.5) (2 valleys) and at Γ (one valley, 0.10 eV higher). Here k is in the reciprocal axes of the conventional cell. Valleys with a barrier of under 15 meV between them count as one.", "The undoped values hang on the gap, and the coefficient above all on the assumption that electrons and holes have the same relaxation time. At 300, 600 and 900 K the two sets disagree even in its sign, so the bands alone don't settle it.", "The highest power factor is sought among the dopings of 10¹⁷ to 10²¹ per cm³ that give the coefficient the carriers' own sign, and leave the Fermi level within 0.5 eV of the gap. At 300 K its coefficient is under 100 μV/K in size, so the carriers' own conduction of heat would leave a poor thermoelectric.", "The remaining notes are on the crystal's structure and ground state.", "In r²SCAN+rVV10, a gap as narrow as this crystal's is often half the real one, or less."]}, "run_times": {"this_property": ["r²SCAN single point, 2 runs (7 atoms): 7 s (48 k-points) and 17 s (200 k-points) on 4 vCPUs (AMD EPYC).", "r²SCAN single point with band energies (7 atoms, 120 k-points, bands at 146 k-points): 7 s on 16 vCPUs (AMD EPYC).", "r²SCAN single point with band energies, 3 runs (7 atoms, 120 k-points): from 10 s (bands at 28 k-points) to 14 s (bands at 10 k-points) on 4 vCPUs, summing to 34 s.", "r²SCAN+SOC single point with band energies, 3 runs (7 atoms, 80 k-points): from 16 s (bands at 58 k-points) to 40 s (bands at 236 k-points) on 16 vCPUs (AMD EPYC), summing to 95 s.", "BoltzTraP2, band interpolation and Boltzmann transport (7 atoms, 7 bands, 486 irreducible k-points): 5 s on 4 vCPUs (AMD EPYC).", "BoltzTraP2, band interpolation and search for valleys (7 atoms, 7 bands, 486 irreducible k-points): 3 s on 4 vCPUs (AMD EPYC).", "Together these used 32 vCPU-minutes."]}}